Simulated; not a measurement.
{"formula": "ScNbS4", "space_group": "C2/m", "property": "optical response and colour of a metal", "method": {"name": "r²SCAN+rVV10", "program": "dft", "known_error": "In our tests on 21 metals, its reflectance near 633 nm missed the measured one by 4 percentage points in the median, but by 19 to 28 in copper, TiN and AuAl₂, and in an earlier test by 38 in VN."}, "notes": ["The spectrum is that of independent particles, without local fields or spin–orbit coupling. The free electrons' damping isn't calculated, but taken as 0.1 eV. The transitions between bands are smeared by 0.1 eV, and their lifetimes, which would smooth peaks and dips, are left out.", "A reflectance is a flat surface's at normal incidence, and the colour is that of its mirror reflection in daylight. They and ε are means over polarisations. The film is free-standing and has that mean ε, and the sunlight is AM1.5G. The sphere is far smaller than the wavelength, and a value for a range is a mean over photon energy.", "Local fields would change ε most for light polarised perpendicular to its layers."], "caution": "The crystal's structure or ground state is in some doubt; see the notes after the results.", "structure": {"cell": {"a": 13.067, "b": 3.547, "c": 6.202, "beta": 118.35}, "sites": [["Sc", "2a", 0, 0, 0], ["Nb", "2d", 0, 0.5, 0.5], ["S", "4i", 0.1253, 0, 0.7814], ["S", "4i", 0.3767, 0, 0.6943]], "relaxed_in": "r²SCAN+rVV10", "starting_structure": "a calculated one from the Alexandria database"}, "values": {"unscreened_plasma_energy_of_free_electrons_eV": null, "polarisation_of_plasmon_and_onset": "none, as they are those of the mean ε", "lowest_plasmon_eV": null, "interband_onset_eV": null, "reflectance_percent": {"450 nm": 33, "550 nm": 39, "633 nm": 42, "650 nm": 42}, "permittivity_at_633_nm": {"ε1": 9.1, "ε2": 16}, "interband_ε2": {"0.5 eV": 4.5, "0.75 eV": 3.2, "1 eV": 3.4, "1.25 eV": 5.6, "1.5 eV": 10, "2 eV": 16, "3 eV": 6.1, "5 eV": 9.0}, "colour_CIELAB": {"L*": 69, "a*": 0, "b*": 7, "C*": 7}, "sunlight_absorbed_by_an_opaque_piece_percent": 62, "daylight_through_a_10_nm_film_percent": 35, "width_of_hyperbolic_range_eV": 0.0, "absorption_of_a_small_sphere_in_water_um2_per_um3": {"400 to 700 nm": 16, "700 to 1350 nm": 2.8}, "mean_interband_ε2_from_800_to_2500_nm": 5.2}, "ground_state": {"method": "r²SCAN+rVV10", "program": "dft", "energy_above_hull_meV_per_atom": 78, "magnetic_order": "none"}, "notes_on_the_results": {"notes": ["In this method it is a semimetal, whose few free carriers depend on how the Fermi level is smeared. Their plasma energy comes out about 0.3 eV (0.4 along b, 0.3 perpendicular to the bc plane and 0.1 along c), which is too rough to count as a value, and the plasmon gets none either.", "Up to 8 eV, the mean ε₂ of the transitions between bands has local peaks of 16 at 2.0 eV and 9.9 at 5.5 eV. It is already over 1 at 0.3 eV, the lowest energy that is looked at, so no onset is given.", "At 633 nm, by axis, ε is 6.1 + 6.9i nearly perpendicular to the bc plane, 6.4 + 16i along b and 15 + 25i at 6° from c. Depending on the polarisation, the reflectance runs from 29 to 52%, a contrast of 23 points.", "Between 0.5 and 5 eV, a small sphere of it in water absorbs with its most prominent peak at 3.28 eV, where its cross-section for each volume is 25 μm² per μm³ and ε is 1.1 + 4.9i for the polarisation that absorbs most. The sphere's plasmon needs ε₁ near −3.5 and a small ε₂.", "From 5.56 eV to 6.75 eV, ε₁ is negative for one polarisation and positive for another, and that is the widest of several such stretches. But to count as hyperbolic it has to be larger in size than ε₂ in both, and no such range is 0.05 eV wide. Within that stretch it comes nearest at 5.98 eV, where ε is −1.9 + 6.8i along b and 2.5 + 8.9i nearly perpendicular to the bc plane.", "The remaining notes are on the crystal's structure and ground state.", "The ground state's bands, in r²SCAN+rVV10, touch or overlap only slightly, and that functional can close a real gap."]}, "run_times": {"this_property": ["r²SCAN+rVV10 single point with independent-particle optics (6 atoms, 480 k-points, 240-point k-mesh for the optics, 72 bands, k·p interpolation between the k-points): 45 s on 4 vCPUs (AMD EPYC)."]}}